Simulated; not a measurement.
{"what": "The passage of one O atom through monolayer h-BN with a four-atom hole (one N and its three neighbours).", "series": ["Non-metal atoms through monolayer h-BN with a four-atom hole (one N and its three neighbours) (the atom changes)", "O atoms through openings in monolayer h-BN (the opening changes)"], "method": "Plane-wave PAW DFT in VASP 6.6.1, with Gaussian smearing of 0.01 eV, and a correction of the energy for the cell's dipole. Structures, and every value that names no other method, are from r²SCAN+rVV10 on Γ alone, at its own lattice constant. Structures, paths and vibrations are on quicker settings (450 eV, coarser grids and softer datasets), and the values under energies are single points at 500 eV. At each minimum and top the next lower total moment was tried too. So was the next higher, if the free guest and the empty sheet have that much, if moments were opposed, or if the gap for turning a spin was under 1.2 eV. Where a low-lying state had two or more unpaired electrons on separate atoms, one start with those opposed was tried as well. The values of HSE06+D3(BJ), rev-vdW-DF2, RPBE+D3(0) are single points at those structures, from r²SCAN+rVV10's lowest spin state and any of another total within 0.4 eV, and not their own minima or saddles. D3 is added by the library dftd3, with no three-body term. The periodic cell is neutral, with one guest, and the sheet free-standing, with no substrate or field. Spin is collinear, with no spin–orbit coupling. Energies are static, with no zero-point or thermal terms, except where they say so.", "search": "The learned potential PET-MAD-S 1.6 proposed the structures: it dropped the atom on up to ten spots of each face (or of one, where they're alike) and put it at 16 random places in the sheet, all within 3.1 Å of the defect's middle. The minima and tops given here were then relaxed in r²SCAN+rVV10, with every atom free and the cell fixed, by our own optimiser. A hop's images were roughly relaxed across it, each with a spring to its proposed place, and its saddle was then converged with no spring. A saddle's order was tested only in the guest's own vibrations. The atom was also dropped into the widest channel in r²SCAN+rVV10 itself, and straight over the potential's best landing if that lay within the sheet and no other drop had reached it. The potential disfavours an unbonded atom, so DFT also tried it in the widest straight channel, which promised no lower way. The path is the lowest over all those hops, which may be joined through copies by symmetry. Hops that looked far lower than the highest weren't climbed. No path was tried on which the atom stays behind in place of one of the sheet's, or carries one away, so a lower route may exist.", "lab_check": "This kind missed its only measured barrier: r²SCAN+rVV10 gives 4.2 eV for H through flat graphene, four times the 1.0 eV that one lab infers for it (Sun et al., arXiv:1912.09220), perhaps of another process. H's binding to graphene is within 3% of a value inferred from its lifetime on graphite, and Si's bond in graphene's vacancy within 4% of its imaged length. Six of seven observed sites or moments are right. The exception is H on h-BN, which is seen on B in a thin film, and here rests unbonded. Nothing is checked for the chalcogenides, or for a barrier at a defect.", "known_errors": "The search can miss a lower path or minimum. Two random cases that were searched again, harder and from another seed, gave the same within 1 meV, which is too few to say how often. The cell's size is still untested for atoms. The other functionals are at the main one's lattice constant, so part of their spread is strain. In graphene and h-BN, RPBE gains about 0.8 eV for each Å by which the sheet's bonds lengthen in all, which can be most of a low barrier, and rev-vdW-DF2 a third of that. ", "definitions": "A minimum counts if the guest has pulled none of the sheet's atoms from its place and lies within 3.9 Å of the defect's axis, or else only where no other was found. A landing is the lowest such one that an atom dropped from that side relaxed into, which can lie within the sheet, or any lower one on the paths at over 0.5 Å from the middle on that side, if the way from there has the same top. A barrier is the path's top over that landing, so it leaves out the energy to get away again afterwards. The binding energy is the free atom's and the empty sheet's, less that of the deepest minimum that counts, which needn't lie on the path. A height is over the sheet's middle plane, as that lies about the atom. ", "empty_sheet": {"cell": "B33N35", "lattice_constant_A": 2.498, "faces_are_alike": true, "widest_straight_channel_radius_to_the_nuclei_A": 2.3, "buckling_A": 0.0, "cell_moment_muB": 0, "gap_between_the_cells_levels_at_Γ_eV": {"r²SCAN+rVV10": 2.36, "HSE06+D3(BJ)": 3.55}, "about": "It was relaxed from the lowest form that an earlier search, in our DFT code, had found from starts near the plain cut. One whose atoms have hopped to other sites could be lower.", "largest_move_as_the_opening_relaxed_A": 0.48}, "free_atom_moment_muB": {"r²SCAN+rVV10": 2.0, "HSE06+D3(BJ)": 2.0, "rev-vdW-DF2": 2.0, "RPBE+D3(0)": 2.0}, "outcome": "In r²SCAN+rVV10 the top lies 5.1 eV under the free atom, so the barrier and any rate are only those of moving between two bound sites, and not of getting free. In r²SCAN+rVV10 the opening holds the atom 3.8 eV more tightly than the perfect sheet's face does, so getting away costs more than passing.", "energies": {"barrier_from_above_eV": {"r²SCAN+rVV10": 0.05, "HSE06+D3(BJ)": 0.04, "rev-vdW-DF2": 0.07, "RPBE+D3(0)": 0.08}, "binding_energy_eV": {"r²SCAN+rVV10": 5.32, "HSE06+D3(BJ)": 4.88, "rev-vdW-DF2": 5.11, "RPBE+D3(0)": 4.55}, "top_over_the_free_atom_eV": {"r²SCAN+rVV10": -5.13, "HSE06+D3(BJ)": -5.11, "rev-vdW-DF2": -5.15, "RPBE+D3(0)": -4.59}, "top_over_the_deepest_minimum_eV": {"r²SCAN+rVV10": 0.2}, "deepest_minimum_over_half_a_molecule_of_O₂_eV": {"r²SCAN+rVV10": -2.52, "rev-vdW-DF2": -2.05, "RPBE+D3(0)": -1.67}, "top_over_half_a_molecule_of_O₂_eV": {"r²SCAN+rVV10": -2.32, "HSE06+D3(BJ)": -2.43, "rev-vdW-DF2": -2.09, "RPBE+D3(0)": -1.71}, "deepest_minimum_over_an_adatom_on_the_perfect_sheet_eV": {"r²SCAN+rVV10": -3.78, "HSE06+D3(BJ)": -3.49, "rev-vdW-DF2": -3.18, "RPBE+D3(0)": -2.95}, "top_over_an_adatom_on_the_perfect_sheet_eV": {"r²SCAN+rVV10": -3.58, "HSE06+D3(BJ)": -3.72, "rev-vdW-DF2": -3.21, "RPBE+D3(0)": -2.99}}, "the_guest's_vibrations_per_cm": {"about": "Harmonic, and negative where imaginary. The sheet is held still, so the top's lowest, which is taken as the one along the path, can be real. Those under about 100, or 200 for H, are within the noise.", "at_the_landing_from_above": [188, 712, 755], "at_the_top": [-97, 718, 804]}, "what_zero_point_energy_would_add_to_the_barrier_eV": -0.01, "landing_from_above": {"height_A": 0.45, "nearest_neighbours_A": {"N": [1.44, 1.44]}, "moment_in_the_guest's_paw_sphere_muB": 0.0, "guest_bader_charge_e": -0.37, "largest_move_of_a_sheet_atom_A": 0.33, "sheet_bonds_opened": ["N–N from 1.76 to 2.41 Å"], "cell_moment_muB": 0, "gap_between_the_cells_levels_at_Γ_eV": {"r²SCAN+rVV10": 1.29, "HSE06+D3(BJ)": 2.59}}, "deepest_minimum": {"height_A": 0.01, "nearest_neighbours_A": {"N": [1.39, 1.39]}, "moment_in_the_guest's_paw_sphere_muB": 0.28, "guest_bader_charge_e": -0.27, "largest_move_of_a_sheet_atom_A": 0.38, "sheet_bonds_opened": ["N–N from 1.76 to 2.39 Å"], "cell_moment_muB": {"r²SCAN+rVV10": 2.0, "HSE06+D3(BJ)": 2.0, "rev-vdW-DF2": 1.87, "RPBE+D3(0)": 1.96}, "largest_opposed_moments_in_the_atoms'_spheres_muB": {"HSE06+D3(BJ)": [0.48, -0.4]}, "gap_between_the_cells_levels_at_Γ_eV": {"r²SCAN+rVV10": 0.24, "HSE06+D3(BJ)": 0.82}}, "top_of_the_path": {"height_A": 0.0, "nearest_neighbours_A": {"N": [1.44, 1.44]}, "moment_in_the_guest's_paw_sphere_muB": 0.0, "guest_bader_charge_e": -0.37, "largest_move_of_a_sheet_atom_A": 0.33, "sheet_bonds_opened": ["N–N from 1.76 to 2.43 Å"], "cell_moment_muB": 0, "gap_between_the_cells_levels_at_Γ_eV": {"r²SCAN+rVV10": 0.91, "HSE06+D3(BJ)": 2.2}, "energy_of_deforming_the_sheet_alone_eV": 0.34}, "held_in_the_widest_channel": {"about": "In r²SCAN+rVV10 on the quicker settings, with the atom held at the height at which that is narrowest, and all else roughly relaxed on a spring. It needn't be a minimum or a saddle.", "over_the_free_atom_eV": 0.61}, "path": {"about": "From above to below, in r²SCAN+rVV10 on the quicker settings. Energies count from the landing from above, and the images' include the smearing's entropy. Images are only roughly relaxed, on springs, and can lie a few per cent over a saddle. Of two humps in a hop that mirror each other only one was climbed.", "steps": [{"minimum_eV": 0.0, "height_A": 0.45, "nearest_neighbours_A": {"N": [1.44, 1.44]}}, {"hop": "climbed", "top_eV": 0.06, "images_height_A": [0.45, 0.24, -0.0, -0.25, -0.45], "images_eV": [0.0, 0.03, 0.06, 0.03, 0.0], "images_cell_moment_muB": [0.0, 0.0, 0.0, 0.0, 0.0]}, {"minimum_eV": 0.0, "height_A": -0.45, "nearest_neighbours_A": {"N": [1.44, 1.44]}}], "crosses_this_far_from_the_axis_A": 1.3}, "structures": {"about": "Cartesian positions in Å, from r²SCAN+rVV10, of the guest and then of 24 of the sheet's atoms about its way.", "cell": [[14.99, 0.0, 0.0], [-7.495, 12.982, 0.0], [0.0, 0.0, 14.0]], "empty": ["B -2.51 2.80 0.00", "N -1.39 1.83 0.00", "B 1.17 -3.57 0.00", "N 2.44 -4.28 0.00", "N 0.88 -2.12 0.00", "N 2.28 0.29 0.00", "B 0.00 2.40 0.00", "N 1.39 1.83 0.00", "N 0.00 4.06 0.00", "B 3.66 -3.51 0.00", "B 2.08 -1.20 0.00", "N 3.52 -2.03 0.00", "B 3.68 0.77 0.00", "B 2.51 2.80 0.00", "B -3.66 -3.51 0.00", "N -2.44 -4.28 0.00", "N -3.52 -2.03 0.00", "B -3.67 0.77 0.00", "N -2.28 0.29 0.00", "N -3.78 2.18 0.00", "B -1.17 -3.57 0.00", "N 0.00 -4.37 0.00", "B -2.08 -1.20 0.00", "N -0.88 -2.12 0.00"], "landing_from_above": ["O 0.00 -1.45 0.50", "B -2.52 2.79 0.00", "N -1.40 1.84 -0.01", "B 1.24 -3.57 0.13", "N 2.49 -4.29 0.03", "N 1.20 -2.11 0.08", "N 2.40 0.25 -0.04", "B 0.00 2.39 -0.02", "N 1.40 1.84 -0.01", "N 0.00 4.05 -0.02", "B 3.72 -3.54 -0.03", "B 2.35 -1.25 -0.02", "N 3.66 -2.06 -0.07", "B 3.73 0.79 -0.04", "B 2.52 2.79 0.00", "B -3.72 -3.54 -0.03", "N -2.49 -4.29 0.03", "N -3.66 -2.06 -0.07", "B -3.73 0.79 -0.04", "N -2.40 0.25 -0.04", "N -3.81 2.20 -0.01", "B -1.24 -3.57 0.13", "N 0.00 -4.29 0.22", "B -2.35 -1.25 -0.02", "N -1.21 -2.11 0.08"], "deepest_minimum": ["O 0.00 -1.46 0.03", "B -2.51 2.85 0.00", "N -1.31 2.13 0.01", "B 1.23 -3.63 0.03", "N 2.49 -4.31 0.03", "N 1.20 -2.17 0.03", "N 2.48 0.07 0.00", "B 0.00 2.67 0.01", "N 1.31 2.14 0.00", "N 0.00 4.24 0.01", "B 3.74 -3.58 0.01", "B 2.44 -1.32 0.01", "N 3.69 -2.13 0.01", "B 3.72 0.74 -0.02", "B 2.51 2.85 -0.01", "B -3.73 -3.57 0.01", "N -2.49 -4.31 0.02", "N -3.69 -2.12 0.01", "B -3.72 0.75 -0.01", "N -2.48 0.08 0.00", "N -3.78 2.18 -0.02", "B -1.23 -3.63 0.03", "N 0.00 -4.34 0.03", "B -2.43 -1.32 0.01", "N -1.19 -2.17 0.03"], "top_of_the_path": ["O 0.00 -1.34 -0.01", "B -2.52 2.79 0.00", "N -1.40 1.85 0.00", "B 1.23 -3.56 0.00", "N 2.49 -4.28 0.00", "N 1.21 -2.11 0.00", "N 2.41 0.24 0.00", "B 0.00 2.40 0.00", "N 1.40 1.85 0.00", "N 0.00 4.05 0.00", "B 3.72 -3.54 0.00", "B 2.37 -1.26 0.00", "N 3.67 -2.06 0.00", "B 3.74 0.79 0.00", "B 2.52 2.79 0.00", "B -3.72 -3.54 0.00", "N -2.49 -4.28 0.00", "N -3.67 -2.06 0.00", "B -3.74 0.79 0.00", "N -2.41 0.24 0.00", "N -3.81 2.20 0.00", "B -1.23 -3.56 0.00", "N 0.00 -4.29 0.00", "B -2.37 -1.26 0.00", "N -1.22 -2.11 0.00"]}, "run_times": ["r²SCAN+rVV10 relaxations of the perfect sheet's unit in VASP, at eight lattice constants (2 atoms): 412 s on 8 vCPUs (AMD EPYC).", "r²SCAN+rVV10 relaxation in VASP, with any trials of other spin states, 8 runs (68 to 69 atoms): 236 to 17,935 s each on 16 vCPUs (AMD EPYC, Intel Xeon).", "a search for resting places and paths, by the learned potential PET-MAD-S 1.6 (69 atoms): 125 s on 8 vCPUs (Intel Xeon).", "r²SCAN+rVV10 relaxation of one image across its path, in VASP, 7 runs (69 atoms): 1,069 to 9,658 s each on 16 vCPUs (AMD EPYC, Intel Xeon).", "r²SCAN+rVV10 search for the lowest crossing of two spin states, in VASP (69 atoms): 6,473 s on 16 vCPUs (AMD EPYC).", "r²SCAN+rVV10 search for a saddle in VASP, with the guest's vibrations and any trials of other spin states there, 2 runs (69 atoms): 2,233 to 4,064 s each on 16 vCPUs (AMD EPYC, Intel Xeon).", "single points in VASP, with any trials of other spin states, by r²SCAN+rVV10, rev-vdW-DF2, RPBE+D3(0), 4 runs (68 to 69 atoms): 485 to 6,449 s each on 16 vCPUs (AMD EPYC, Intel Xeon).", "single points in VASP, with any trials of other spin states, by r²SCAN+rVV10, HSE06+D3(BJ), 4 runs (68 to 69 atoms): 262 to 5,680 s each on 32 vCPUs (AMD EPYC, Intel Xeon).", "single points in VASP, with any trials of other spin states, by r²SCAN+rVV10 (68 atoms): 1,827 s on 16 vCPUs (AMD EPYC).", "the guest's vibrations by finite differences, in r²SCAN+rVV10, in VASP (69 atoms): 618 s on 16 vCPUs (AMD EPYC).", "single points in VASP, with any trials of other spin states, by r²SCAN+rVV10, rev-vdW-DF2, RPBE+D3(0), 2 runs (1 to 2 atoms): 364 to 375 s each on 8 vCPUs (AMD EPYC, Intel Xeon).", "single points in VASP, with any trials of other spin states, by r²SCAN+rVV10, HSE06+D3(BJ), 2 runs (1 to 2 atoms): 312 to 446 s each on 8 vCPUs (AMD EPYC).", "single points in VASP, with any trials of other spin states, by r²SCAN+rVV10 (1 atoms): 135 s on 8 vCPUs (AMD EPYC).", "r²SCAN+rVV10 relaxation in VASP, with any trials of other spin states (2 atoms): 500 s on 8 vCPUs (AMD EPYC)."]}